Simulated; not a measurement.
{"formula": "Co2Ge", "space_group": "P6_3/mmc", "property": "altermagnetism and spin splitting", "method": {"name": "r²SCAN", "program": "dft", "known_error": "Its classing of a given order agreed with a second analysis for all 137 antiferromagnets in our tests, so it is as sure as the calculated order and structure."}, "notes": ["The remaining notes are on the crystal's structure and ground state.", "A real form can lie above another if it is made at high pressure or temperature. DFT can also misrank two forms, as r²SCAN puts rutile above anatase, and hcp Co above bcc.", "r²SCAN puts the magnetic metals Cr, Fe and Co too low in energy beside many of their compounds, so one that has been made can seem unstable, most of all where that element is among its competing phases.", "A non-collinear magnetic order, of which none was calculated, may be lower.", "r²SCAN can give a metal moments that are too large, or that the real one lacks, and can choose the wrong order."], "caution": "The crystal's structure or ground state is in some doubt; see the notes after the results.", "structure": {"cell": {"a": 4.034, "c": 4.901}, "sites": [["Co", "2a", 0, 0, 0], ["Co", "2c", "1/3", "2/3", 0.25], ["Ge", "2d", "1/3", "2/3", 0.75]], "relaxed_in": "r²SCAN", "starting_structure": "a calculated one from the Materials Project"}, "values": {"is_altermagnet": false, "largest_spin_moment_within_a_sphere_μB": 1.57, "best_other_order_less_best_altermagnet_meV_per_magnetic_atom": -68}, "ground_state": {"method": "r²SCAN", "program": "dft", "energy_above_hull_meV_per_atom": 138, "magnetic_order": "antiferromagnetic"}, "notes_on_the_results": {"notes": ["In the calculated order, spins are parallel out to 2.45 Å, and opposed in 2/3 of the Co1–Co2 pairs at 2.63 Å and in 2/3 of the Co2–Co2 pairs at 3.38 Å. An element's sites are numbered as they come in the structure. The real crystal's pattern can be another.", "It isn't an altermagnet, since a translation takes one spin's atoms to the other's, which makes the two spins' bands the same at every k-point. Of the orders that were searched, the best altermagnet lies 68 meV per Co higher. That compares the best order of each sort on the structure and k-points of the search's rougher runs, and so leaves out what each gains by relaxing.", "The remaining notes are on the crystal's structure and ground state.", "Another structure of this formula, one from the Materials Project in space group Pnma, lies 56 meV per atom below the crystal.", "In its magnetic order, a distortion strains the crystal by up to 1.3% and shifts atoms by up to 0.09 Å, which is averaged out in the structure that is given."]}}